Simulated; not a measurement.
{"formula": "Ga4SnSb2Se", "space_group": "I-42m", "property": "surface energy and band edges", "of": {"face": "(1 0 1)", "terminations": ["half a plane of Se, with Ga at 0.68 Å beneath it as cut", "half a plane of Se, with Ga at 0.68 Å beneath it as cut"]}, "method": {"name": "r²SCAN+rVV10 on a slab, with HSE06 for the band edges that are marked so", "program": "dft", "known_error": "In our tests on ten faces, ionisation energies were on average 0.4 eV off in HSE06 and 0.8 in r²SCAN, and up to 1.1 and 1.7 too low (MgO), and seven faces' affinities 0.3 and 0.4 eV off on average, and up to 0.9 and 1.2; the surface energy is untested."}, "notes": ["The cut leaves half of one plane on each side, and a face that ends in a whole plane can have very different values.", "The cut breaks 4.9 Ga–Sb (2.63 Å) and 4.9 Ga–Se (2.57 Å) bonds per nm², for the two new faces together.", "The slab's two sides end in the same planes, but their atoms may lie differently, so its energy and stress are their means, and any pair of numbers has one for each.", "The slab is bare and stoichiometric. A learned potential (PET-OMat) chose its cut and starting positions, from which r²SCAN+rVV10 relaxed it, with its middle held. A reconstruction may have been missed.", "The remaining notes are on the crystal's structure and ground state.", "The ground state's two gaps alone don't show whether spin–orbit coupling has inverted the bands.", "With spin–orbit coupling a gap in r²SCAN+rVV10 is usually too narrow, unless the bands are inverted, so it needn't be nearer the real one than the gap without."], "caution": "Some of these results are doubtful; see the notes after them.", "structure": {"cell": {"a": 6.032, "c": 12.081}, "sites": [["Ga", "8i", 0.2473, 0.2473, 0.3778], ["Sn", "2a", 0, 0, 0], ["Sb", "4d", 0, 0.5, 0.25], ["Se", "2b", 0, 0, 0.5]], "relaxed_in": "r²SCAN+rVV10", "starting_structure": "a calculated one from the Alexandria database", "slab": {"atoms": 64, "thickness_A": 21.6, "surface_cell": {"a": 7.39, "b": 11.29, "gamma": 102.7}}}, "values": {"mean_surface_energy_J_per_m2": 0.74, "ionisation_energy_eV": [4.89, 4.88], "electron_affinity_eV": [4.54, 4.53], "ionisation_energy_hse06_eV": [5.01, 4.99], "electron_affinity_hse06_eV": [4.33, 4.32], "mean_tensile_surface_stress_averaged_over_directions_N_per_m": 0.1, "outer_atoms_move_out_from_slab_middle_A": [{"Se": -0.05}, {"Se": -0.04}]}, "ground_state": {"method": "r²SCAN+rVV10", "program": "dft", "energy_above_hull_meV_per_atom": 47, "magnetic_order": "none"}, "notes_on_the_results": {"notes": ["Relaxing moves Ga atoms by up to 1.0 Å, so the values are of a face that has rearranged, and may no longer end as it was cut.", "The values leave out spin–orbit coupling, which takes the crystal's gap from 0.35 to 0.23 eV, and can move both band edges. If it inverts the bands, the real face may have states that cross the gap.", "Another cut of this face gives 0.72 J/m², as the mean of its two sides.", "Another cut of this face gives 0.79 J/m².", "The remaining notes are on the crystal's structure and ground state.", "In r²SCAN+rVV10, a gap as narrow as this crystal's is often half the real one, or less."]}, "run_times": {"this_property": ["The learned potential PET-OMat, first guess at the structure, which DFT may not use (8 atoms): 7 s on 4 vCPUs (AMD EPYC).", "The learned potential PET-OMat, screening and relaxations of candidate slabs, 3 runs (at most 128 atoms): from 63 s (1 face) to 4.8 min (13 faces) on 16 vCPUs, summing to 7.9 min.", "r²SCAN+rVV10 single point, 32 runs: from 13 s (24 atoms, 9 k-points, cell with vacuum) to 4.5 min (64 atoms, 40 k-points, cell with vacuum) on 16 vCPUs (AMD EPYC), summing to 27 min.", "r²SCAN+rVV10 single point, 3 runs: from 21 s (8 atoms, 150 k-points) to 45 s (16 atoms, 105 k-points) on 4 vCPUs (AMD EPYC), summing to 95 s.", "r²SCAN+rVV10 single point, 3 runs: from 7 s (8 atoms, 128 k-points) to 53 s (16 atoms, 96 k-points) on 4 vCPUs, summing to 86 s.", "r²SCAN+rVV10 relaxation in a fixed cell, 12 runs (cell with vacuum): from 30 s (24 atoms, 16 k-points, 6 steps) to 1.8 min (64 atoms, 8 k-points, 7 steps) on 16 vCPUs (AMD EPYC), summing to 12 min.", "r²SCAN+rVV10 single point with band energies, 6 runs (cell with vacuum): from 50 s (32 atoms, 20 k-points, bands at 20 k-points) to 2.8 min (64 atoms, 12 k-points, bands at 17 k-points) on 16 vCPUs (AMD EPYC), summing to 10 min.", "r²SCAN+rVV10 single point with band energies, 2 runs (8 atoms, bands at 1 k-point): 9 s (75 k-points) and 12 s (5×5×5 k-mesh) on 4 vCPUs (AMD EPYC).", "HSE06 single point with band energies (8 atoms, 75 k-points, bands at 2 k-points): 27 s on 16 vCPUs (AMD EPYC).", "HSE06 single point, 6 runs (cell with vacuum): from 61 s (24 atoms, 9 k-points) to 4.8 min (48 atoms, 6 k-points) on 16 vCPUs (AMD EPYC), summing to 16 min.", "Together these used 20 vCPU-hours.", "These runs were for 8 cuts of its faces together."]}}